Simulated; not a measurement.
{"material": "amorphous Zn₆₀Ge₂₀W₂₀ oxide", "nominal_atomic_percent": {"Ge": 7.69, "O": 61.54, "W": 7.69, "Zn": 23.08}, "how_its_cells_were_made": "The learned potential PET-MAD-S 1.6 cooled 6 melts of about 104 atoms (starting temperature 2300 to 2600 K) at 51 to 57 K/ps, with its pressure corrected to DFT's, to 45% of their starting temperature, and then to 300 K in a few ps. VASP, in r²SCAN+rVV10 without spin, then relaxed each glass's atoms and volume at 0 K. Springs kept the hot anions from pairing. So fast a quench leaves more disorder than a real glass has, and the composition may really crystallise or unmix.", "cell": "Number 4 of 6. One cell's values scatter about the glass's.", "atoms_in_the_cell": {"Ge": 8, "O": 64, "W": 8, "Zn": 24}, "structure": {"method": "A learned potential's quench, last relaxed in r²SCAN+rVV10 by our DFT code.", "cubic_cell_side_angstrom": 10.934, "positions_angstrom": {"Ge": [[7.14, 7.11, 10.81], [5.89, 10.71, 1.22], [3.09, 3.65, 10.63], [5.53, 3.09, 8.3], [6.07, 7.73, 2.8], [9.24, 10.76, 7.03], [5.39, 0.4, 6.55], [4.08, 2.28, 2.15]], "O": [[9.57, 7.35, 6.89], [7.34, 6.05, 5.95], [2.02, 8.94, 1.21], [5.97, 5.85, 0.09], [2.06, 2.94, 5.8], [0.21, 5.32, 5.06], [0.86, 8.15, 5.22], [7.4, 0.3, 0.62], [0.26, 0.45, 1.98], [10.44, 6.48, 2.31], [2.89, 0.92, 2.84], [10.24, 4.92, 8.47], [6.23, 1.9, 7.04], [2.91, 1.31, 8.54], [8.84, 9.98, 2.6], [8.74, 4.68, 3.19], [9.41, 7.48, 4.24], [5.46, 1.1, 2.43], [1.3, 10.29, 10.12], [8.72, 2.59, 8.88], [0.11, 8.03, 9.02], [10.2, 8.93, 0.6], [9.62, 0.95, 10.84], [5.94, 9.59, 2.58], [1.29, 0.41, 4.96], [4.05, 0.95, 5.52], [0.36, 2.38, 7.78], [6.79, 4.29, 8.52], [9.07, 3.84, 6.07], [9.16, 1.46, 6.43], [5.15, 10.33, 7.96], [7.63, 7.11, 9.08], [1.09, 6.72, 10.85], [3.64, 9.17, 4.2], [6.51, 3.16, 4.41], [8.93, 9.66, 5.67], [5.36, 3.48, 1.62], [2.51, 8.96, 7.09], [7.46, 7.49, 1.66], [8.76, 1.85, 2.63], [4.33, 3.64, 7.08], [1.82, 3.8, 9.48], [6.99, 8.48, 6.95], [7.0, 8.2, 4.29], [0.5, 2.75, 3.61], [10.91, 10.4, 7.44], [1.83, 6.64, 3.19], [4.39, 10.55, 0.29], [4.52, 7.55, 1.79], [5.94, 1.86, 9.62], [6.45, 0.13, 5.15], [4.84, 7.03, 7.57], [4.52, 3.94, 9.7], [8.19, 10.55, 8.43], [3.52, 3.1, 3.67], [8.92, 6.22, 0.12], [8.01, 3.76, 0.8], [3.12, 2.11, 0.62], [5.77, 6.04, 3.32], [10.8, 4.18, 1.04], [3.12, 8.07, 9.7], [3.02, 4.82, 1.02], [2.08, 6.23, 7.81], [6.25, 8.69, 10.52]], "W": [[9.78, 3.28, 7.7], [0.79, 8.62, 10.7], [8.1, 7.72, 5.82], [0.25, 6.81, 4.16], [9.25, 4.92, 1.39], [1.91, 1.96, 4.34], [3.21, 7.58, 7.99], [9.47, 0.53, 1.61]], "Zn": [[6.73, 9.26, 8.71], [2.94, 8.19, 2.78], [2.52, 3.03, 7.71], [4.66, 10.75, 3.9], [10.02, 3.75, 4.4], [4.34, 8.53, 0.15], [4.69, 3.01, 5.29], [2.06, 0.1, 1.19], [2.23, 9.73, 5.29], [1.38, 5.67, 1.5], [9.48, 6.73, 8.8], [6.36, 3.97, 10.63], [1.0, 5.51, 9.34], [6.46, 6.0, 7.84], [1.24, 0.48, 8.46], [0.25, 8.52, 7.1], [4.78, 5.44, 1.69], [6.97, 2.68, 2.49], [9.24, 8.11, 2.2], [7.72, 10.11, 4.13], [7.6, 2.15, 5.6], [4.37, 0.59, 9.48], [7.03, 5.03, 4.32], [7.83, 1.06, 9.74]]}}, "density": {"method": "The volume that VASP's r²SCAN+rVV10 gave after the learned potential's quench.", "known_error": "It was 4% from the measured density (root mean square) in 45 oxide glasses and dense films.", "g_per_cm3": 5.9}, "thermal_conductivity": {"method": "Calculated by the harmonic theory of Allen and Feldman, in r²SCAN+rVV10 without spin, by our plane-wave PAW DFT code. That relaxed the cell's atoms again at its volume, to 0.003 eV/Å, and found its force constants by perturbation theory, at 500 eV and Γ. They were interpolated to 4×4×4 wavevectors, with the long-ranged forces of the Born charges. A mode's diffusivity sums its couplings to the others by the heat flux, and we gave that sum's delta function a Gaussian's standard deviation of 0.97 meV, which is four spacings of the lower half of the modes. The modes have Bose–Einstein statistics, and the structure is frozen at every temperature. Anharmonicity, the long free paths of sound waves, any electrons' heat and a film's interfaces are left out.", "known_error": "It usually reads low, and it failed its check on films. For about 55 bulk oxide glasses at room temperature, it gave a median 0.8 of the measured value, and 0.65 to 1.1 for eight in ten. About a quarter of those were measured as diffusivities, which we multiplied by our own heat capacities. For 19 oxide and nitride films the median was 0.8 too, but that range was 0.5 to 1.6, and it predicted the changes between one laboratory's films no better than assuming none. In–Zn and In–Ga–Zn oxides read 0.45 to 0.75, and no oxide of Hf or Zr could be checked. Other temperatures are nearly unchecked, and the cold values can be much lower still, as Si₃N₄'s was at 100 K.", "at_300_k_w_per_m_k": 0.663, "along_x_y_and_z_at_300_k_w_per_m_k": [0.644, 0.61, 0.734], "by_temperature_w_per_m_k": {"100 K": 0.394, "150 K": 0.505, "200 K": 0.577, "250 K": 0.627, "300 K": 0.663, "400 K": 0.708, "500 K": 0.734, "600 K": 0.75}}, "dielectric_response": {"method": "Perturbation theory in r²SCAN+rVV10 by our DFT code, on a shifted 2×2×2 mesh, with the ions' part from the harmonic modes at Γ. One soft mode can dominate that part in a cell.", "known_error": "These weren't themselves checked against measurements. In 356 oxide cells both constants were a median 2% above those of a method in VASP, whose static constant erred by about 25% against measured oxides. That one was 1.6 to 1.8 times too high for five of nine films with much La or Zr, and only 0.4 to 0.6 of the four highest measured constants, those of Nb₂O₅, SrTa₂O₆, LaLuO₃ and a bismuth borate.", "electronic_dielectric_constant": 3.82, "static_dielectric_constant": 13.4, "mean_born_charges_e": {"Ge": 3.5, "O": -1.95, "W": 5.15, "Zn": 2.31}}, "run_times": ["r²SCAN+rVV10 relaxation, perturbation theory with a field and Allen–Feldman sums in our DFT code (104 atoms): 840 s on 16 vCPUs (AMD EPYC)."]}